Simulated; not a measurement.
{"formula": "KFeCl4", "space_group": "Pnna", "property": "dielectric response", "method": {"name": "r²SCAN+U+rVV10 (U = 2.5 eV on Fe) finite displacements for the vibrations and the Born charges, by forces and Berry phases, and HSE06 perturbation theory for the electronic permittivity, at 0 K, in its magnetic order and averaged over that order's domains", "program": "dft", "known_error": "In our tests of this method on magnetic insulators in which HSE06 gave a value, most of them with a U, the electronic permittivity was typically 5% from the measured one (12 crystals, whose mean errors reached 10%), and the static one typically 7% (15, many measured at room temperature, whose mean errors reached 21%)."}, "notes": ["Perturbation theory here doesn't take r²SCAN with spin, so the electronic permittivity is HSE06's, on the same structure.", "The indices and the reflectance, at normal incidence, hold well below the gap and above the vibrations, and the polarisability is by Clausius and Mossotti's relation. A single permittivity is a mean over directions, and the single index and the reflectance follow from the mean electronic permittivity. The principal indices are listed lowest first, and the birefringence is their spread.", "Tensors have x along a and y in the plane of a and b, and a Born tensor is that of the atom at its site's listed position, with a row for each direction of the field. An element's sites are numbered in the structure's order.", "The listed frequencies are harmonic, at Γ and transverse, with each degenerate set given once. Stability away from Γ wasn't calculated.", "The remaining notes are on the crystal's structure and ground state.", "In our tests on five chlorides and bromides, the gap in r²SCAN with a U was up to 1.5 eV too narrow.", "r²SCAN+U+rVV10 can choose the wrong magnetic order, or give one to a crystal that really has none."], "caution": "Some of these results are doubtful; see the notes after them.", "values": {"static_permittivity": 4.68, "electronic_permittivity": 2.75, "ionic_permittivity": 1.93, "refractive_index": 1.66, "principal_refractive_indices": [1.643, 1.651, 1.679], "birefringence": 0.036, "reflectance_below_the_gap": 0.061, "electronic_polarisability_Å3_per_formula_unit": 14.7, "static_permittivity_tensor": [[5.02, 0, 0], [0, 4.74, 0], [0, 0, 4.28]], "electronic_permittivity_tensor": [[2.82, 0, 0], [0, 2.73, 0], [0, 0, 2.7]], "born_charges_e": [{"site": "K", "mean": 1.24, "tensor": [[1.4, 0, 0], [0, 1.18, -0.26], [0, -0.22, 1.15]]}, {"site": "Fe", "mean": 2.29, "tensor": [[2.5, 0.12, 0], [0.1, 2.24, 0], [0, 0, 2.14]]}, {"site": "Cl1", "mean": -0.91, "tensor": [[-1.37, 0.2, 0.51], [0.22, -0.63, -0.17], [0.52, -0.14, -0.74]]}, {"site": "Cl2", "mean": -0.86, "tensor": [[-0.58, 0.27, 0.12], [0.26, -1.08, -0.45], [0.09, -0.47, -0.91]]}], "infrared_active_frequencies_cm-1": [46, 52, 67, 68, 75, 78, 82, 89, 94, 95, 113, 114, 118, 125, 134, 140, 156, 156, 157, 331, 363, 371, 373, 387, 394], "permittivity_that_each_adds": [0.11, 0.12, 0.0, 0.0, 0.12, 0.13, 0.1, 0.01, 0.14, 0.0, 0.04, 0.02, 0.0, 0.22, 0.27, 0.02, 0.1, 0.05, 0.08, 0.0, 0.06, 0.15, 0.12, 0.06, 0.01], "other_optical_frequencies_cm-1": [19, 35, 37, 46, 50, 57, 58, 65, 65, 71, 76, 77, 79, 92, 94, 96, 99, 102, 108, 117, 121, 125, 126, 126, 134, 134, 136, 136, 140, 144, 156, 156, 163, 163, 327, 329, 331, 366, 366, 372, 375, 383, 392, 394], "highest_polar_longitudinal_frequency_cm-1": 408}, "structure": {"cell": {"a": 7.296, "b": 9.642, "c": 9.531}, "sites": [["K", "4d", 0.1787, 0.25, 0.25], ["Fe", "4c", 0.25, 0, 0.6838], ["Cl", "8e", 0.0086, 0.0455, 0.8165], ["Cl", "8e", 0.1674, 0.679, 0.9468]], "relaxed_in": "r²SCAN+U+rVV10 (U = 2.5 eV on Fe)", "starting_structure": "a calculated one from the Materials Cloud three-dimensional crystals database, as copied in the data set Massive Atomic Diversity"}, "ground_state": {"method": "r²SCAN+U+rVV10", "program": "dft", "energy_above_hull_meV_per_atom": 0, "magnetic_order": "antiferromagnetic"}, "notes_on_the_results": {"notes": ["Of the 1.93 that the ions add to the mean permittivity, 0.27 comes from the vibration at 134 cm⁻¹ (kinetic energy 65% K and 30% Cl) and 0.22 from that at 125 cm⁻¹ (51% Cl and 48% K). The lowest vibration that adds 0.1 or more is at 46 cm⁻¹ (86% Cl), and adds 0.11. The polar vibrations' mean frequency, weighted by what each adds and taken over inverse squares, is 94 cm⁻¹.", "The lowest optical vibration's kinetic energy is 59% Cl, 21% Fe and 20% K, and the highest one's 52% Cl and 48% Fe.", "The lowest frequency is too near zero to tell whether the crystal would distort, since for such a vibration a real one under 20 cm⁻¹ can't be told from an imaginary one.", "The structure's symmetry forbids piezoelectricity.", "For comparison, the crystal was relaxed again and calculated wholly in PBEsol, with a U of 3.5 eV on Fe, without dispersion forces. Its volume there is 4.1% larger. Its gap on the k-mesh is then 2.35 eV. That gives a mean electronic permittivity of 2.91 and a static one of 5.49, with the lowest vibration at 8 cm⁻¹. That relaxation, and any run in PBEsol with phonons or Berry phases, count in this record's times, but not in its values.", "The remaining notes are on the crystal's structure and ground state.", "The crystal's relaxation began in space group P2_1/c with 24 atoms in the primitive cell, and ended within 0.03 Å of the higher symmetry of space group Pnna."]}, "run_times": {"this_property": ["r²SCAN+U+rVV10 finite-difference Γ-point phonons with their ground state (24 atoms, 24 k-points, spin-polarised): 17 min on 16 vCPUs (AMD EPYC).", "r²SCAN+U+rVV10 single point with Berry-phase polarisation, 37 runs (24 atoms, 36 k-points, spin-polarised): 18 to 42 s each on 16 vCPUs, summing to 18 min.", "HSE06 single point (24 atoms, 8 k-points, spin-polarised): 95 s on 16 vCPUs (AMD EPYC).", "HSE06 DFPT permittivity and Born charges with their ground state (24 atoms, 8 k-points, further k-points of its own for the field's response, spin-polarised): 8.6 min on 32 vCPUs (AMD EPYC).", "PBEsol+U single point (24 atoms, 16 k-points, spin-polarised): 30 s on 4 vCPUs (AMD EPYC).", "PBEsol+U relaxation, 2 runs (24 atoms, spin-polarised): 24 s (16 k-points, 7 steps) and 30 s (54 k-points, 2 steps) on 16 vCPUs (AMD EPYC).", "PBEsol+U single point with band energies, 2 runs (24 atoms, 54 k-points, spin-polarised): 33 s (bands at 26 k-points) and 66 s (bands at 60 k-points) on 16 vCPUs (AMD EPYC).", "PBEsol+U DFPT Γ-point phonons, permittivity and Born charges with their ground state (24 atoms, 24 k-points, further k-points of its own for the field's response, spin-polarised): 4.1 min on 16 vCPUs (AMD EPYC).", "Together these used 16 vCPU-hours."]}}